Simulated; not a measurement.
{"formula": "S2Cl2", "space_group": "Fdd2", "property": "Bader charges", "method": {"name": "r²SCAN+rVV10, with Bader's analysis of the density", "program": "our DFT code", "known_error": "In our tests on over 100 crystals, our DFT code's and VASP's mean charges of an element differed by 0.01 e in the median, and by about 0.3 e at most, in perchlorates, where our DFT code's match a calculation with all the electrons."}, "notes": ["A Bader charge is not an oxidation state: in a salt it's usually smaller, and in an alloy it also counts how the atoms share the space.", "Our own script averages the atoms' charges, and gives any maximum of the density on a bond between two like atoms of a non-metal or metalloid to those atoms.", "The remaining notes are on the crystal's structure and ground state.", "In a crystal of molecules, the gap in r²SCAN+rVV10 was typically 35 to 45% narrower than by G₀W₀ in our tests."], "structure": {"cell": {"a": 17.045, "b": 21.261, "c": 4.669}, "sites": [["S", "16b", 0.0191, 0.1569, 0], ["S", "16b", 0.0717, 0.3167, 0.714], ["Cl", "16b", 0.0162, 0.416, 0.2231], ["Cl", "16b", 0.1162, 0.0011, 0.2139]], "relaxed_in": "r²SCAN+rVV10", "starting_structure": "a measured one from the Crystallography Open Database"}, "values": {"mean_charges_e": {"S": 0.27, "Cl": -0.27}, "mean_basin_volumes_Å3": {"S": 24.1, "Cl": 28.8}}, "ground_state": {"method": "r²SCAN+rVV10", "program": "our DFT code", "energy_above_hull_meV_per_atom": 0, "magnetic_order": "none"}, "run_times": {"this_property": ["Our DFT code, r²SCAN+rVV10 single point with Bader charges (16 atoms, 135 k-points): 16 s on 16 vCPUs (AMD EPYC)."]}}